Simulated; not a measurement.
{"material": "amorphous SiO₂/largely crystalline HfO₂ with an oxide layer of 75% Sr and 25% Ba", "family": "dipole layers between amorphous silica and largely crystalline hafnia", "design": {"dopant": "Ba", "codopant": "Sr", "share": 75}, "added_cations_1e14_per_cm2": {"Ba": 1.81, "Sr": 5.44}, "method": "Learned potentials made this structure. NEP89 quenched the two films, and PET-MAD relaxed them, and then, with every mass set to 25 u, melted the middle of the stack at 5000 K, held it at 3200 K for 4.5 ps, cooled it to 1400 K in 9 ps and then to 100 K, and relaxed it. r²SCAN at 500 eV (PAW, Γ point, dipole correction) then relaxed it for up to 12 steps, towards 0.12 eV/Å. Atoms tagged 0 stayed where the potentials put them, and those tagged 2 moved as one body. The undoped stacks' and crystalline oxides' values were calculated beforehand in the DFT code, with the same PAW files. A threshold shift is the vacuum step of a blank, which is the same stack with a layer of HfO₂, less this stack's.", "check_against_measurements": "This method missed its check: for six elements, differences between mean shifts were 0.32 V off, where 0.25 was allowed and predicting no change gives 0.44. That supports a large change's direction, and not its size. The other quantities are unchecked. No measured shift was compared for Ba. Measured with Sr alone, in other stacks: the most negative of five caps of unknown dose (Kirsch et al., Applied Physics Letters, 2008), whose shifts were 0.25 to 0.6 V in size (Sivasubramani et al., VLSI Symposium 2007).", "limits": "There is no silicon channel, gate metal or fixed charge, and the layer was put at the interface by hand. The potentials have no explicit long-range electrostatics. PET-MAD's energies favour large dipoles more than r²SCAN's do, so it probably exaggerates differences between layers. The slab's free faces can set its gap. The melt's height is fixed by an assumed volume for each oxide, which the added thickness mostly repeats.", "note": "This is one small glass. Its step scatters from glass to glass by 0.6 to 1.2 V, depending on the layer, so only the mean of many is a prediction. A state's shares are as the DFT code divides it among the atoms, and another division would give other shares.", "zero_of_the_shifts": "The blank only adds HfO₂ to HfO₂, which should shift nothing, yet its vacuum step lies 0.26 ± 0.05 V from that of the stack with no layer, for an unknown cause. So the zero of these shifts is unsure by about that much, and those from the blank were mostly more negative than the measured ones.", "threshold_shift_of_all_cells_V": {"mean": -1.08, "standard_error": 0.088, "cells": 127, "mean_from_the_stack_with_no_layer": -0.823}, "r2SCAN": {"vacuum_step_hafnia_less_silica_eV": -0.924, "slab_gap_eV": 4.121, "highest_filled_state_shares": {"O": 0.94, "Si": 0.05, "Hf": 0.0, "Sr": 0.01, "Ba": 0.0}, "lowest_empty_state_shares": {"O": 0.63, "Si": 0.05, "Hf": 0.03, "Sr": 0.2, "Ba": 0.09}, "threshold_shift_V": -0.366, "largest_force_left_eV_per_angstrom": 0.213, "dopants": {"Ba": {"effective_coordination_number": 4.83, "oxygen_bond_angstrom": 2.726, "share_of_its_oxygens_on_Si": 0.82, "share_of_its_oxygens_on_Hf": 0.36}, "Sr": {"effective_coordination_number": 5.7, "oxygen_bond_angstrom": 2.546, "share_of_its_oxygens_on_Si": 0.79, "share_of_its_oxygens_on_Hf": 0.38}}, "Si_O_Si_bridges": 40, "oxygens_on_one_Si": 16, "O_O_bonds": 0}, "structure_from_the_learned_potentials": {"cell_angstrom": [10.5, 10.5, 29.0], "elements": "O O O Si O Si Si Si Si O O O Si O O Si O O Si O Si O O Si O Si O Si O Si O O O O O Si O O Si O Si O O O O O O Si O O O O O O O Si O Si Si Si Si O Si O O O O O Si O O O O Hf O Hf Hf O O O O O O O O O Hf Hf O O O Hf O Hf O O O O Hf O Hf O O O Hf O Hf Hf O O O O Hf Hf Hf O Hf Hf O Hf O O O Hf Hf Hf O O O Hf O Hf O O O O O O O O Hf O O O O Sr O Ba Sr O Sr O O O Ba Sr O O Sr Sr", "tags": "1010011110010111110000110000100011111101010100100001000111101011010101002212212212222111212111222221221121112122122111121111221212211121211112221111111111111111", "positions_angstrom": [[3.039, 5.782, 9.754], [8.64, 5.703, 7.428], [4.56, 0.457, 9.834], [5.654, 4.928, 6.618], [6.681, 10.021, 8.728], [5.913, 0.873, 9.013], [0.63, 2.635, 10.651], [1.412, 6.549, 16.469], [1.761, 4.938, 9.116], [6.353, 4.644, 8.065], [8.553, 8.902, 7.31], [9.555, 2.436, 10.21], [1.719, 0.686, 8.409], [8.206, 0.012, 14.272], [9.835, 6.777, 11.569], [9.012, 10.075, 12.908], [2.837, 10.199, 11.835], [8.7, 0.85, 11.937], [2.967, 1.622, 5.84], [2.766, 3.223, 5.529], [8.082, 9.222, 8.807], [2.188, 3.916, 7.898], [8.123, 7.924, 9.763], [8.536, 1.188, 10.364], [8.873, 7.211, 5.281], [7.969, 4.474, 8.275], [9.904, 9.843, 5.269], [2.728, 4.519, 6.482], [0.782, 2.537, 12.221], [0.227, 0.651, 5.81], [0.451, 7.987, 6.65], [4.494, 1.259, 5.346], [10.212, 1.311, 15.369], [9.015, 10.393, 9.509], [8.063, 4.606, 9.855], [3.735, 7.204, 9.052], [2.21, 9.896, 9.2], [5.815, 7.46, 14.135], [8.563, 2.838, 5.887], [1.48, 1.732, 9.63], [8.208, 5.837, 5.857], [6.995, 1.675, 9.99], [2.876, 1.287, 7.434], [8.368, 2.838, 14.273], [8.455, 3.114, 7.501], [5.592, 3.574, 5.753], [2.112, 5.099, 16.36], [9.53, 8.482, 6.096], [0.432, 0.506, 7.425], [6.58, 5.996, 5.81], [1.726, 0.815, 5.148], [3.632, 8.28, 10.32], [4.114, 5.325, 6.744], [0.811, 6.047, 8.436], [7.326, 1.817, 5.472], [6.748, 6.358, 13.504], [8.246, 8.853, 12.216], [3.378, 9.924, 10.364], [8.755, 6.503, 15.779], [1.43, 6.865, 7.184], [8.63, 1.445, 15.029], [1.761, 5.754, 6.033], [8.452, 7.52, 11.315], [0.989, 4.2, 10.298], [8.563, 4.352, 5.201], [10.442, 6.461, 15.696], [5.712, 1.647, 7.585], [5.241, 6.922, 8.818], [5.797, 2.002, 6.014], [6.698, 6.549, 18.263], [2.737, 7.598, 7.815], [9.898, 2.016, 5.506], [8.209, 3.024, 22.039], [9.683, 10.023, 23.424], [1.478, 10.008, 18.157], [9.684, 3.023, 23.424], [1.845, 8.273, 22.32], [6.757, 9.956, 18.184], [0.478, 4.771, 23.791], [2.958, 6.523, 22.036], [4.03, 3.102, 17.939], [5.679, 6.525, 21.842], [8.537, 1.274, 23.852], [3.286, 4.773, 23.85], [8.207, 6.526, 22.04], [2.135, 7.945, 16.144], [5.371, 2.99, 19.663], [2.826, 8.322, 18.465], [0.478, 8.274, 23.794], [7.64, 1.38, 16.329], [5.678, 10.023, 21.843], [5.38, 10.034, 19.674], [4.281, 1.252, 19.654], [0.114, 6.536, 19.806], [0.432, 3.022, 21.836], [5.726, 1.272, 23.799], [2.96, 3.023, 22.035], [8.538, 8.275, 23.852], [4.432, 3.022, 23.426], [4.055, 9.881, 17.925], [7.096, 1.274, 22.328], [3.285, 1.274, 23.849], [4.294, 4.718, 19.911], [8.312, 7.961, 16.359], [7.097, 4.774, 22.326], [1.474, 2.981, 18.142], [5.354, 6.518, 19.726], [0.184, 10.096, 19.736], [0.429, 10.022, 21.837], [6.802, 4.789, 20.211], [0.43, 6.524, 21.837], [8.539, 4.776, 23.851], [8.078, 8.256, 18.569], [7.094, 8.274, 22.329], [1.848, 4.771, 22.32], [1.53, 1.269, 20.154], [2.852, 4.681, 18.416], [2.827, 1.246, 17.963], [9.27, 3.049, 18.135], [4.429, 10.022, 23.427], [9.553, 8.334, 20.012], [9.21, 6.527, 18.354], [9.562, 4.73, 20.029], [8.071, 4.808, 18.603], [1.846, 1.273, 22.32], [9.683, 6.524, 23.423], [8.266, 5.088, 16.443], [5.727, 4.772, 23.796], [1.597, 4.811, 20.079], [4.43, 6.522, 23.426], [5.682, 3.022, 21.842], [8.033, 1.29, 18.426], [1.599, 8.254, 20.146], [9.266, 10.032, 18.122], [3.285, 8.273, 23.848], [6.81, 8.28, 20.199], [0.478, 1.274, 23.791], [6.802, 1.279, 20.107], [4.278, 8.312, 19.932], [9.492, 1.282, 19.916], [0.19, 2.96, 19.734], [2.957, 10.023, 22.036], [8.206, 10.024, 22.039], [5.726, 8.273, 23.801], [8.282, 6.352, 14.209], [0.133, 3.548, 16.161], [0.042, 9.71, 13.279], [5.904, 9.35, 15.737], [1.786, 0.984, 13.675], [3.842, 6.518, 18.198], [8.841, 4.31, 12.19], [1.266, 6.68, 18.113], [6.745, 3.128, 18.188], [7.2, 6.592, 11.873], [1.535, 7.815, 12.183], [6.447, 3.631, 15.625], [6.265, 4.824, 13.405], [2.652, 1.167, 16.042], [0.088, 9.534, 16.119], [5.772, 5.272, 10.383]]}, "structure_after_r2SCAN": {"cell_angstrom": [10.5, 10.5, 29.0], "elements": "O O O Si O Si Si Si Si O O O Si O O Si O O Si O Si O O Si O Si O Si O Si O O O O O Si O O Si O Si O O O O O O Si O O O O O O O Si O Si Si Si Si O Si O O O O O Si O O O O Hf O Hf Hf O O O O O O O O O Hf Hf O O O Hf O Hf O O O O Hf O Hf O O O Hf O Hf Hf O O O O Hf Hf Hf O Hf Hf O Hf O O O Hf Hf Hf O O O Hf O Hf O O O O O O O O Hf O O O O Sr O Ba Sr O Sr O O O Ba Sr O O Sr Sr", "tags": "1010011110010111110000110000100011111101010100100001000111101011010101002212212212222111212111222221221121112122122111121111221212211121211112221111111111111111", "positions_angstrom": [[3.051, 5.778, 9.737], [8.64, 5.703, 7.428], [4.553, 0.459, 9.818], [5.654, 4.928, 6.618], [6.681, 10.021, 8.728], [5.903, 0.866, 8.999], [0.612, 2.65, 10.604], [1.205, 6.661, 15.967], [1.77, 4.95, 9.11], [6.353, 4.644, 8.065], [8.553, 8.902, 7.31], [9.568, 2.45, 10.095], [1.719, 0.686, 8.409], [8.163, 0.039, 14.126], [9.766, 6.76, 11.601], [8.967, 10.094, 12.761], [2.885, 10.2, 11.834], [8.665, 0.894, 11.841], [2.967, 1.622, 5.84], [2.766, 3.223, 5.529], [8.082, 9.222, 8.807], [2.188, 3.916, 7.898], [8.173, 7.907, 9.706], [8.528, 1.23, 10.272], [8.873, 7.211, 5.281], [7.969, 4.474, 8.275], [9.904, 9.843, 5.269], [2.728, 4.519, 6.482], [0.689, 2.589, 12.184], [0.227, 0.651, 5.81], [0.451, 7.987, 6.65], [4.494, 1.259, 5.346], [10.137, 1.36, 15.21], [9.015, 10.41, 9.467], [8.054, 4.589, 9.85], [3.75, 7.201, 9.046], [2.203, 9.895, 9.199], [5.61, 7.499, 13.886], [8.563, 2.838, 5.887], [1.504, 1.736, 9.634], [8.208, 5.837, 5.857], [6.982, 1.704, 9.936], [2.876, 1.287, 7.434], [8.334, 2.911, 14.073], [8.455, 3.114, 7.501], [5.592, 3.574, 5.753], [1.926, 5.219, 16.097], [9.53, 8.482, 6.096], [0.432, 0.506, 7.425], [6.58, 5.996, 5.81], [1.726, 0.815, 5.148], [3.65, 8.277, 10.306], [4.114, 5.325, 6.744], [0.811, 6.047, 8.436], [7.326, 1.817, 5.472], [6.512, 6.365, 13.267], [8.172, 8.865, 12.127], [3.381, 9.904, 10.354], [8.532, 6.489, 15.517], [1.43, 6.865, 7.184], [8.568, 1.506, 14.818], [1.761, 5.754, 6.033], [8.4, 7.504, 11.266], [0.991, 4.21, 10.282], [8.563, 4.352, 5.201], [10.186, 6.301, 15.37], [5.712, 1.647, 7.585], [5.252, 6.895, 8.81], [5.797, 2.002, 6.014], [6.565, 6.644, 17.959], [2.737, 7.598, 7.815], [9.898, 2.016, 5.506], [8.061, 3.125, 21.682], [9.535, 10.124, 23.067], [1.408, 10.125, 17.769], [9.536, 3.124, 23.067], [1.697, 8.374, 21.964], [6.66, 10.034, 17.848], [0.331, 4.872, 23.434], [2.81, 6.624, 21.679], [4.003, 3.209, 17.537], [5.532, 6.626, 21.485], [8.39, 1.375, 23.495], [3.138, 4.874, 23.493], [8.059, 6.627, 21.683], [1.775, 7.859, 15.074], [5.261, 3.081, 19.323], [2.735, 8.44, 18.225], [0.33, 8.375, 23.438], [7.507, 1.469, 16.055], [5.53, 10.124, 21.486], [5.287, 10.11, 19.335], [4.166, 1.341, 19.259], [0.025, 6.647, 19.4], [0.284, 3.123, 21.479], [5.579, 1.374, 23.442], [2.813, 3.124, 21.679], [8.39, 8.376, 23.496], [4.284, 3.123, 23.069], [3.989, 9.909, 17.604], [6.948, 1.376, 21.971], [3.137, 1.375, 23.492], [4.156, 4.797, 19.543], [8.169, 7.989, 16.044], [6.949, 4.875, 21.969], [1.417, 3.014, 17.76], [5.205, 6.598, 19.391], [0.078, 10.195, 19.367], [0.281, 10.123, 21.48], [6.648, 4.879, 19.873], [0.282, 6.625, 21.48], [8.391, 4.877, 23.494], [7.954, 8.329, 18.24], [6.946, 8.376, 21.972], [1.7, 4.873, 21.964], [1.399, 1.36, 19.817], [2.777, 4.715, 17.997], [2.795, 1.315, 17.589], [9.182, 3.139, 17.814], [4.281, 10.124, 23.07], [9.437, 8.412, 19.651], [9.1, 6.575, 17.997], [9.462, 4.827, 19.707], [7.957, 4.869, 18.313], [1.698, 1.375, 21.963], [9.535, 6.625, 23.067], [8.005, 5.104, 16.196], [5.579, 4.874, 23.439], [1.468, 4.979, 19.586], [4.282, 6.623, 23.069], [5.534, 3.124, 21.485], [7.921, 1.359, 18.115], [1.462, 8.358, 19.816], [9.156, 10.107, 17.792], [3.137, 8.374, 23.491], [6.675, 8.386, 19.851], [0.33, 1.375, 23.435], [6.668, 1.35, 19.776], [4.146, 8.4, 19.671], [9.382, 1.374, 19.576], [0.097, 3.047, 19.362], [2.809, 10.125, 21.68], [8.059, 10.125, 21.683], [5.578, 8.374, 23.444], [8.022, 6.298, 13.979], [-0.068, 3.676, 15.821], [-0.01, 9.752, 13.134], [5.757, 9.469, 15.378], [1.766, 1.006, 13.552], [3.656, 6.636, 17.863], [8.939, 4.385, 12.079], [1.056, 7.218, 17.526], [6.66, 3.187, 17.891], [7.071, 6.627, 11.693], [1.576, 7.8, 12.359], [6.241, 3.622, 15.347], [5.943, 4.86, 13.135], [2.933, 1.236, 15.683], [-0.128, 9.491, 15.784], [5.684, 5.147, 10.375]]}, "run_times": ["melt and quench of 2 cells with the learned potential PET-MAD, 64 runs (160 atoms): 2,636 to 7,212 s each on 4 vCPUs (AMD EPYC, Intel Xeon).", "r²SCAN relaxation, 127 runs (160 atoms): 93 to 1,221 s each on 16 vCPUs (AMD EPYC, Intel Xeon).", "HSE06 single point, 4 runs (160 atoms): 686 to 1,504 s each on 16 vCPUs (AMD EPYC, Intel Xeon)."]}